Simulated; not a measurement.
{"material": "amorphous Ba₀.₅Si₀.₅O₀.₉₁N₀.₃₉ on GaN", "family": "amorphous insulators on GaN and silicon carbide", "design": {"channel": "GaN", "host": "Si", "guest": "Ba", "share": 0.5, "nitrogen": 0.3}, "what": "one periodic stack of amorphous Ba₀.₅Si₀.₅O₀.₉₁N₀.₃₉ and GaN(0001), with two interfaces", "formula": "Ba25Ga120H18N142O51Si25", "method": "Quenched from the melt with the learned potential PET-MAD, and partly relaxed in r²SCAN with the channel's inner planes held. The barriers use this stack's line-up, HSE06 edges for the channel, and dielectric-dependent PBE0 edges for the vibrating glass. The channel is two mirrored halves, whose backs are capped with hydrogen and face each other across a gap.", "check_against_measurements": {"summary": "Barriers for holes were compared with 18 photoemission values from three groups, mostly of simple oxides on GaN. A change of insulator within one group's values was 0.63 eV off, against 1.03 eV for predicting no change, but among the metal oxides alone it was hardly better than predicting no change. Barriers for electrons failed the same check (1.6 eV off, no better than no change), and oxynitrides, the interface's own dipole and the other properties are unchecked.", "properties": {"barrier for holes": {"bar": "missed, with an error in a change of 0.63 eV, where 0.5 was allowed and predicting no change gives 1.03", "least_change_taken_as_resolved": "0.65 eV"}}, "failed": {"barrier for electrons": "an error in a change of 1.63 eV, against a bar of 0.50 and 1.60 for predicting no change"}}, "known_limit": "Against 12 measured cases on GaN and SiC, ten of this method's conduction edges were within about 0.8 eV, as often high as low. MgO's was about 3 eV too low, and that of an oxide of Al and Ti 1.5 eV too high. So a change in the barrier for electrons between insulators was no better than predicting none.", "caveats": ["By our own rule, a cell is partly crystallised if its cations' strongest Bragg peak is over half a perfect crystal's. Glassy ones have 0.15 to 0.4 of it, and some lie between.", "The hybrid's gaps of these glasses can miss those of real films by about 2 eV either way. Silica's is 9.9 eV against a measured 8.9 (Afanas'ev and Stesmans, 2000), and MgO's barriers on GaN are 2.3 eV for holes and 0.1 for electrons, against a measured 1.2 and 2.8 (Supardan and colleagues, 2019)."], "against_photoemission": "This very pair wasn't compared. In the check's SiO₂ on GaN, the barrier for holes is within 0.1 eV of the median of 2 series of measurements (whose values span 1.2 eV). Nitrogen moves the valence edge, and this design may miss by another amount.", "quench_ps": 13.8, "partly_crystallised": false, "strongest_bragg_peak_of_the_cations": 0.272, "barriers_ev": {"electrons": 2.775, "holes": -1.193}, "r2scan_gap_at_one_k_point_ev": 0.085, "largest_force_left_ev_angstrom": 0.166, "structure_from_learned_potential": {"lattice_angstrom": [[9.567, 5.524, 0.0], [-9.567, 5.524, 0.0], [0.0, 0.0, 50.874]], "sites_fractional": [["Ga", 0.0038, 0.4983, 0.5514], ["Ga", 0.1692, 0.8343, 0.5433], ["Ga", 0.0009, 0.9992, 0.5501], ["Ga", 0.1739, 0.343, 0.5536], ["Ga", 0.3366, 0.6715, 0.5532], ["Ga", 0.3326, 0.1681, 0.5577], ["Ga", 0.4989, 0.4992, 0.5417], ["Ga", 0.6728, 0.8337, 0.5507], ["Ga", 0.5025, 0.005, 0.5507], ["Ga", 0.6662, 0.3316, 0.5512], ["Ga", 0.835, 0.6622, 0.5503], ["Ga", 0.8349, 0.1668, 0.5554], ["N", 0.1699, 0.6669, 0.5382], ["N", 0.3342, 0.0046, 0.5388], ["N", 0.1705, 0.17, 0.5412], ["N", 0.3366, 0.5084, 0.5374], ["N", 0.504, 0.8356, 0.5405], ["N", 0.4973, 0.3301, 0.5388], ["N", 0.6698, 0.666, 0.5376], ["N", 0.8352, 0.0016, 0.5389], ["N", 0.6712, 0.1684, 0.5389], ["N", 0.8354, 0.4971, 0.5394], ["N", 0.9998, 0.8309, 0.5375], ["N", 0.0012, 0.3311, 0.5396], ["Ga", 0.1668, 0.6644, 0.4995], ["Ga", 0.3357, 0.0034, 0.5], ["Ga", 0.1687, 0.1683, 0.5018], ["Ga", 0.3304, 0.5005, 0.4992], ["Ga", 0.5001, 0.8332, 0.501], ["Ga", 0.4993, 0.3295, 0.4998], ["Ga", 0.669, 0.6689, 0.4989], ["Ga", 0.8337, 0.0019, 0.5007], ["Ga", 0.669, 0.167, 0.5008], ["Ga", 0.8337, 0.4989, 0.5005], ["Ga", 0.9986, 0.8335, 0.499], ["Ga", 0.9993, 0.3314, 0.5013], ["N", 0.0, 0.5, 0.4879], ["N", 0.1667, 0.8333, 0.4879], ["N", 0.0, 0.0, 0.4879], ["N", 0.1667, 0.3333, 0.4879], ["N", 0.3333, 0.6667, 0.4879], ["N", 0.3333, 0.1667, 0.4879], ["N", 0.5, 0.5, 0.4879], ["N", 0.6667, 0.8333, 0.4879], ["N", 0.5, 0.0, 0.4879], ["N", 0.6667, 0.3333, 0.4879], ["N", 0.8333, 0.6667, 0.4879], ["N", 0.8333, 0.1667, 0.4879], ["Ga", 0.0, 0.5, 0.4494], ["Ga", 0.1667, 0.8333, 0.4494], ["Ga", 0.0, 0.0, 0.4494], ["Ga", 0.1667, 0.3333, 0.4494], ["Ga", 0.3333, 0.6667, 0.4494], ["Ga", 0.3333, 0.1667, 0.4494], ["Ga", 0.5, 0.5, 0.4494], ["Ga", 0.6667, 0.8333, 0.4494], ["Ga", 0.5, 0.0, 0.4494], ["Ga", 0.6667, 0.3333, 0.4494], ["Ga", 0.8333, 0.6667, 0.4494], ["Ga", 0.8333, 0.1667, 0.4494], ["N", 0.1667, 0.6667, 0.4368], ["N", 0.3333, 1.0, 0.4368], ["N", 0.1667, 0.1667, 0.4368], ["N", 0.3333, 0.5, 0.4368], ["N", 0.5, 0.8333, 0.4368], ["N", 0.5, 0.3333, 0.4368], ["N", 0.6667, 0.6667, 0.4368], ["N", 0.8333, 1.0, 0.4368], ["N", 0.6667, 0.1667, 0.4368], ["N", 0.8333, 0.5, 0.4368], ["N", 0.0, 0.8333, 0.4368], ["N", 1.0, 0.3333, 0.4368], ["Ga", 0.1667, 0.6667, 0.3984], ["Ga", 0.3333, 1.0, 0.3984], ["Ga", 0.1667, 0.1667, 0.3984], ["Ga", 0.3333, 0.5, 0.3984], ["Ga", 0.5, 0.8333, 0.3984], ["Ga", 0.5, 0.3333, 0.3984], ["Ga", 0.6667, 0.6667, 0.3984], ["Ga", 0.8333, 1.0, 0.3984], ["Ga", 0.6667, 0.1667, 0.3984], ["Ga", 0.8333, 0.5, 0.3984], ["Ga", 0.0, 0.8333, 0.3984], ["Ga", 1.0, 0.3333, 0.3984], ["N", 0.0, 0.5, 0.3858], ["N", 0.1667, 0.8333, 0.3858], ["N", 0.0, 0.0, 0.3858], ["N", 0.1667, 0.3333, 0.3858], ["N", 0.3333, 0.6667, 0.3858], ["N", 0.3333, 0.1667, 0.3858], ["N", 0.5, 0.5, 0.3858], ["N", 0.6667, 0.8333, 0.3858], ["N", 0.5, 0.0, 0.3858], ["N", 0.6667, 0.3333, 0.3858], ["N", 0.8333, 0.6667, 0.3858], ["N", 0.8333, 0.1667, 0.3858], ["Ga", 0.0, 0.5, 0.3473], ["Ga", 0.1667, 0.8333, 0.3473], ["Ga", 0.0, 0.0, 0.3473], ["Ga", 0.1667, 0.3333, 0.3473], ["Ga", 0.3333, 0.6667, 0.3473], ["Ga", 0.3333, 0.1667, 0.3473], ["Ga", 0.5, 0.5, 0.3473], ["Ga", 0.6667, 0.8333, 0.3473], ["Ga", 0.5, 0.0, 0.3473], ["Ga", 0.6667, 0.3333, 0.3473], ["Ga", 0.8333, 0.6667, 0.3473], ["Ga", 0.8333, 0.1667, 0.3473], ["N", 0.1667, 0.6667, 0.3347], ["N", 0.3333, 1.0, 0.3347], ["N", 0.1667, 0.1667, 0.3347], ["N", 0.3333, 0.5, 0.3347], ["N", 0.5, 0.8333, 0.3347], ["N", 0.5, 0.3333, 0.3347], ["N", 0.6667, 0.6667, 0.3347], ["N", 0.8333, 1.0, 0.3347], ["N", 0.6667, 0.1667, 0.3347], ["N", 0.8333, 0.5, 0.3347], ["N", 0.0, 0.8333, 0.3347], ["N", 1.0, 0.3333, 0.3347], ["H", 0.3333, 1.0, 0.3147], ["H", 0.1667, 0.1667, 0.3147], ["H", 0.3333, 0.5, 0.3147], ["H", 0.5, 0.8333, 0.3147], ["H", 0.6667, 0.6667, 0.3147], ["H", 0.6667, 0.1667, 0.3147], ["H", 0.8333, 0.5, 0.3147], ["H", 0.0, 0.8333, 0.3147], ["H", 1.0, 0.3333, 0.3147], ["Ga", 0.0017, 0.4997, 0.9993], ["Ga", 0.1614, 0.8275, 0.9992], ["Ga", 0.9931, 0.9972, 0.0004], ["Ga", 0.1653, 0.3292, 0.9975], ["Ga", 0.3278, 0.6657, 0.9989], ["Ga", 0.328, 0.1712, 0.0051], ["Ga", 0.4993, 0.5029, 0.9984], ["Ga", 0.6673, 0.8359, 0.9992], ["Ga", 0.5, 0.0015, 0.0072], ["Ga", 0.6686, 0.3408, 0.9985], ["Ga", 0.8325, 0.6657, 0.0002], ["Ga", 0.8358, 0.17, 0.003], ["N", 0.1677, 0.6691, 0.0137], ["N", 0.3302, 0.0012, 0.0111], ["N", 0.1595, 0.1611, 0.0142], ["N", 0.3324, 0.5008, 0.0109], ["N", 0.4981, 0.8324, 0.0119], ["N", 0.4988, 0.335, 0.012], ["N", 0.6649, 0.6691, 0.0121], ["N", 0.8294, 0.9987, 0.0139], ["N", 0.6653, 0.1722, 0.0123], ["N", 0.8337, 0.4997, 0.0129], ["N", 0.9989, 0.8332, 0.012], ["N", 0.0042, 0.334, 0.013], ["Ga", 0.1667, 0.6663, 0.0512], ["Ga", 0.3305, 0.9988, 0.0521], ["Ga", 0.164, 0.1663, 0.0521], ["Ga", 0.3329, 0.4997, 0.05], ["Ga", 0.4998, 0.8302, 0.0515], ["Ga", 0.5017, 0.3355, 0.0513], ["Ga", 0.6667, 0.667, 0.0507], ["Ga", 0.8329, 0.9991, 0.0517], ["Ga", 0.6687, 0.17, 0.0519], ["Ga", 0.8345, 0.5005, 0.0509], ["Ga", 0.9995, 0.8331, 0.0508], ["Ga", 0.0023, 0.3349, 0.051], ["N", 0.0, 0.5, 0.0636], ["N", 0.1667, 0.8333, 0.0636], ["N", 0.0, 0.0, 0.0636], ["N", 0.1667, 0.3333, 0.0636], ["N", 0.3333, 0.6667, 0.0636], ["N", 0.3333, 0.1667, 0.0636], ["N", 0.5, 0.5, 0.0636], ["N", 0.6667, 0.8333, 0.0636], ["N", 0.5, 0.0, 0.0636], ["N", 0.6667, 0.3333, 0.0636], ["N", 0.8333, 0.6667, 0.0636], ["N", 0.8333, 0.1667, 0.0636], ["Ga", 0.0, 0.5, 0.1021], ["Ga", 0.1667, 0.8333, 0.1021], ["Ga", 0.0, 0.0, 0.1021], ["Ga", 0.1667, 0.3333, 0.1021], ["Ga", 0.3333, 0.6667, 0.1021], ["Ga", 0.3333, 0.1667, 0.1021], ["Ga", 0.5, 0.5, 0.1021], ["Ga", 0.6667, 0.8333, 0.1021], ["Ga", 0.5, 0.0, 0.1021], ["Ga", 0.6667, 0.3333, 0.1021], ["Ga", 0.8333, 0.6667, 0.1021], ["Ga", 0.8333, 0.1667, 0.1021], ["N", 0.1667, 0.6667, 0.1147], ["N", 0.3333, 1.0, 0.1147], ["N", 0.1667, 0.1667, 0.1147], ["N", 0.3333, 0.5, 0.1147], ["N", 0.5, 0.8333, 0.1147], ["N", 0.5, 0.3333, 0.1147], ["N", 0.6667, 0.6667, 0.1147], ["N", 0.8333, 1.0, 0.1147], ["N", 0.6667, 0.1667, 0.1147], ["N", 0.8333, 0.5, 0.1147], ["N", 0.0, 0.8333, 0.1147], ["N", 1.0, 0.3333, 0.1147], ["Ga", 0.1667, 0.6667, 0.1532], ["Ga", 0.3333, 1.0, 0.1532], ["Ga", 0.1667, 0.1667, 0.1532], ["Ga", 0.3333, 0.5, 0.1532], ["Ga", 0.5, 0.8333, 0.1532], ["Ga", 0.5, 0.3333, 0.1532], ["Ga", 0.6667, 0.6667, 0.1532], ["Ga", 0.8333, 1.0, 0.1532], ["Ga", 0.6667, 0.1667, 0.1532], ["Ga", 0.8333, 0.5, 0.1532], ["Ga", 0.0, 0.8333, 0.1532], ["Ga", 1.0, 0.3333, 0.1532], ["N", 0.0, 0.5, 0.1657], ["N", 0.1667, 0.8333, 0.1657], ["N", 0.0, 0.0, 0.1657], ["N", 0.1667, 0.3333, 0.1657], ["N", 0.3333, 0.6667, 0.1657], ["N", 0.3333, 0.1667, 0.1657], ["N", 0.5, 0.5, 0.1657], ["N", 0.6667, 0.8333, 0.1657], ["N", 0.5, 0.0, 0.1657], ["N", 0.6667, 0.3333, 0.1657], ["N", 0.8333, 0.6667, 0.1657], ["N", 0.8333, 0.1667, 0.1657], ["Ga", 0.0, 0.5, 0.2042], ["Ga", 0.1667, 0.8333, 0.2042], ["Ga", 0.0, 0.0, 0.2042], ["Ga", 0.1667, 0.3333, 0.2042], ["Ga", 0.3333, 0.6667, 0.2042], ["Ga", 0.3333, 0.1667, 0.2042], ["Ga", 0.5, 0.5, 0.2042], ["Ga", 0.6667, 0.8333, 0.2042], ["Ga", 0.5, 0.0, 0.2042], ["Ga", 0.6667, 0.3333, 0.2042], ["Ga", 0.8333, 0.6667, 0.2042], ["Ga", 0.8333, 0.1667, 0.2042], ["N", 0.1667, 0.6667, 0.2168], ["N", 0.3333, 1.0, 0.2168], ["N", 0.1667, 0.1667, 0.2168], ["N", 0.3333, 0.5, 0.2168], ["N", 0.5, 0.8333, 0.2168], ["N", 0.5, 0.3333, 0.2168], ["N", 0.6667, 0.6667, 0.2168], ["N", 0.8333, 1.0, 0.2168], ["N", 0.6667, 0.1667, 0.2168], ["N", 0.8333, 0.5, 0.2168], ["N", 0.0, 0.8333, 0.2168], ["N", 1.0, 0.3333, 0.2168], ["H", 0.3333, 1.0, 0.2368], ["H", 0.1667, 0.1667, 0.2368], ["H", 0.3333, 0.5, 0.2368], ["H", 0.5, 0.8333, 0.2368], ["H", 0.6667, 0.6667, 0.2368], ["H", 0.6667, 0.1667, 0.2368], ["H", 0.8333, 0.5, 0.2368], ["H", 0.0, 0.8333, 0.2368], ["H", 1.0, 0.3333, 0.2368], ["Si", 0.0091, 0.3222, 0.8705], ["O", 0.9402, 0.1502, 0.8761], ["O", 0.5082, 0.6572, 0.6979], ["Si", 0.4851, 0.5386, 0.7698], ["Ba", 0.9116, 0.5709, 0.8393], ["Si", 0.9905, 0.5148, 0.7696], ["N", 0.3235, 0.7755, 0.7218], ["N", 0.1061, 0.9922, 0.7053], ["Ba", 0.248, 0.534, 0.6787], ["O", 0.6963, 0.8087, 0.5866], ["N", 0.6106, 0.4073, 0.8233], ["O", 0.5863, 0.1494, 0.8175], ["Ba", 0.5564, 0.4405, 0.6984], ["Ba", 0.3437, 0.4288, 0.9229], ["N", 0.1634, 0.6397, 0.7653], ["N", 0.9331, 0.3551, 0.7506], ["O", 0.0366, 0.5169, 0.5871], ["Si", 0.0476, 0.3327, 0.7296], ["Si", 0.1925, 0.5954, 0.8945], ["N", 0.2055, 0.2881, 0.9641], ["O", 0.987, 0.4705, 0.8007], ["Si", 0.2854, 0.1111, 0.8972], ["O", 0.5757, 0.6149, 0.7969], ["N", 0.6625, 0.31, 0.7722], ["Ba", 0.8379, 0.4147, 0.6243], ["O", 0.7498, 0.7356, 0.678], ["O", 0.1556, 0.657, 0.8686], ["Ba", 0.2893, 0.2719, 0.842], ["Ba", 0.6115, 0.9384, 0.6186], ["Ba", 0.5147, 0.5025, 0.6107], ["O", 0.126, 0.109, 0.656], ["O", 0.9817, 0.9517, 0.5857], ["O", 0.3191, 0.6876, 0.9624], ["Si", 0.6774, 0.516, 0.9511], ["N", 0.0305, 0.5107, 0.9638], ["O", 0.8341, 0.0639, 0.9236], ["Ba", 0.4759, 0.8991, 0.9241], ["Ba", 0.0534, 0.1822, 0.6142], ["Ba", 0.4856, 0.9931, 0.6931], ["N", 0.887, 0.5884, 0.7641], ["O", 0.8267, 0.1565, 0.9671], ["N", 0.9726, 0.0066, 0.9625], ["Ba", 0.609, 0.2171, 0.8697], ["Si", 0.6008, 0.7426, 0.6729], ["Ba", 0.8732, 0.3457, 0.93], ["N", 0.2933, 0.1373, 0.7491], ["N", 0.1183, 0.1277, 0.7908], ["N", 0.6451, 0.9809, 0.8832], ["O", 0.3833, 0.0375, 0.8993], ["Si", 0.9903, 0.0728, 0.7664], ["N", 0.215, 0.3981, 0.5885], ["N", 0.6022, 0.533, 0.7493], ["O", 0.9678, 0.7039, 0.6616], ["Si", 0.8058, 0.0177, 0.8915], ["Si", 0.5095, 0.1704, 0.6007], ["O", 0.872, 0.3416, 0.8658], ["O", 0.6907, 0.5348, 0.9198], ["Ba", 0.0882, 0.8434, 0.779], ["O", 0.8429, 0.8909, 0.8894], ["O", 0.0859, 0.8215, 0.8271], ["O", 0.8425, 0.0524, 0.7766], ["O", 0.8303, 0.6693, 0.5865], ["Si", 0.8408, 0.8138, 0.5981], ["Si", 0.2862, 0.6435, 0.7439], ["O", 0.2012, 0.4794, 0.7298], ["Ba", 0.9126, 0.0538, 0.6879], ["Si", 0.5746, 0.2753, 0.8027], ["Si", 0.8246, 0.6997, 0.6522], ["Ba", 0.4531, 0.0165, 0.7635], ["O", 0.9451, 0.9186, 0.7538], ["O", 0.6843, 0.8801, 0.9629], ["O", 0.462, 0.5316, 0.842], ["O", 0.7087, 0.5389, 0.6438], ["O", 0.2846, 0.2403, 0.6988], ["O", 0.3607, 0.6596, 0.8988], ["Si", 0.2841, 0.2094, 0.7778], ["Si", 0.1812, 0.5232, 0.5998], ["O", 0.6682, 0.1197, 0.7336], ["Si", 0.1621, 0.6606, 0.9534], ["O", 0.5704, 0.1675, 0.6294], ["O", 0.3879, 0.2743, 0.8887], ["O", 0.5344, 0.5098, 0.9626], ["O", 0.3518, 0.3836, 0.7798], ["Ba", 0.5976, 0.6878, 0.8813], ["N", 0.0655, 0.1871, 0.7381], ["N", 0.4213, 0.6459, 0.7616], ["O", 0.1545, 0.6708, 0.9207], ["O", 0.4975, 0.0278, 0.5862], ["O", 0.3125, 0.0378, 0.6683], ["O", 0.6411, 0.32, 0.5872], ["O", 0.8143, 0.6528, 0.9642], ["O", 0.0053, 0.3136, 0.6986], ["Ba", 0.2991, 0.8983, 0.8525], ["O", 0.8314, 0.1518, 0.5911], ["O", 0.1473, 0.5047, 0.6311], ["O", 0.184, 0.034, 0.8715], ["N", 0.188, 0.091, 0.9245], ["O", 0.7388, 0.6801, 0.8395], ["O", 0.6476, 0.909, 0.6733], ["Ba", 0.2546, 0.5517, 0.8093], ["Si", 0.1287, 0.1345, 0.9497], ["Si", 0.212, 0.0904, 0.68], ["Ba", 0.1614, 0.9143, 0.627], ["Ba", 0.9555, 0.9384, 0.8411], ["Si", 0.1857, 0.1361, 0.7255], ["O", 0.0932, 0.3428, 0.8428], ["Ba", 0.8529, 0.2146, 0.8107], ["Si", 0.7178, 0.4755, 0.7541], ["O", 0.6753, 0.3726, 0.9624], ["O", 0.395, 0.1856, 0.7973], ["Si", 0.8281, 0.0214, 0.9543], ["O", 0.3164, 0.6769, 0.5896], ["O", 0.517, 0.6712, 0.646], ["O", 0.1617, 0.8053, 0.9631], ["Ba", 0.9756, 0.8057, 0.9237], ["Ba", 0.6805, 0.8218, 0.7429], ["N", 0.7321, 0.4013, 0.7245], ["Si", 0.5996, 0.5559, 0.825], ["Ba", 0.0214, 0.7203, 0.7122], ["N", 0.1042, 0.4187, 0.8966], ["N", 0.859, 0.829, 0.6303], ["Si", 0.7521, 0.2833, 0.7427], ["N", 0.3561, 0.1692, 0.5945]]}, "structure_after_r2scan": {"lattice_angstrom": [[9.567, 5.524, 0.0], [-9.567, 5.524, 0.0], [0.0, 0.0, 50.874]], "sites_fractional": [["Ga", 0.0024, 0.4963, 0.5518], ["Ga", 0.1688, 0.8336, 0.5442], ["Ga", 0.9998, 0.9992, 0.5512], ["Ga", 0.1698, 0.337, 0.5542], ["Ga", 0.3349, 0.6686, 0.5536], ["Ga", 0.3323, 0.1661, 0.5578], ["Ga", 0.4992, 0.4989, 0.5428], ["Ga", 0.6718, 0.833, 0.551], ["Ga", 0.5021, 0.0031, 0.551], ["Ga", 0.6657, 0.3301, 0.5514], ["Ga", 0.8353, 0.6627, 0.551], ["Ga", 0.8318, 0.1642, 0.555], ["N", 0.169, 0.6658, 0.5385], ["N", 0.3341, 0.0028, 0.5388], ["N", 0.1695, 0.1674, 0.5411], ["N", 0.335, 0.5053, 0.5381], ["N", 0.5023, 0.8331, 0.5404], ["N", 0.4976, 0.33, 0.5389], ["N", 0.67, 0.6654, 0.5377], ["N", 0.8345, 0.9998, 0.5387], ["N", 0.6691, 0.1669, 0.5385], ["N", 0.8351, 0.4971, 0.5396], ["N", 0.0001, 0.8315, 0.538], ["N", 0.9996, 0.3296, 0.5394], ["Ga", 0.1668, 0.6645, 0.4999], ["Ga", 0.3355, 0.0031, 0.5003], ["Ga", 0.1682, 0.1677, 0.5021], ["Ga", 0.3305, 0.5003, 0.4998], ["Ga", 0.5, 0.8332, 0.5013], ["Ga", 0.4993, 0.3298, 0.5002], ["Ga", 0.6688, 0.6686, 0.4993], ["Ga", 0.8339, 0.0017, 0.5009], ["Ga", 0.6686, 0.1668, 0.5008], ["Ga", 0.8337, 0.499, 0.5009], ["Ga", 0.9988, 0.8338, 0.4995], ["Ga", 0.9991, 0.3313, 0.5015], ["N", 0.0, 0.5, 0.4879], ["N", 0.1667, 0.8333, 0.4879], ["N", 0.0, 0.0, 0.4879], ["N", 0.1667, 0.3333, 0.4879], ["N", 0.3333, 0.6667, 0.4879], ["N", 0.3333, 0.1667, 0.4879], ["N", 0.5, 0.5, 0.4879], ["N", 0.6667, 0.8333, 0.4879], ["N", 0.5, 0.0, 0.4879], ["N", 0.6667, 0.3333, 0.4879], ["N", 0.8333, 0.6667, 0.4879], ["N", 0.8333, 0.1667, 0.4879], ["Ga", 0.0, 0.5, 0.4494], ["Ga", 0.1667, 0.8333, 0.4494], ["Ga", 0.0, 0.0, 0.4494], ["Ga", 0.1667, 0.3333, 0.4494], ["Ga", 0.3333, 0.6667, 0.4494], ["Ga", 0.3333, 0.1667, 0.4494], ["Ga", 0.5, 0.5, 0.4494], ["Ga", 0.6667, 0.8333, 0.4494], ["Ga", 0.5, 0.0, 0.4494], ["Ga", 0.6667, 0.3333, 0.4494], ["Ga", 0.8333, 0.6667, 0.4494], ["Ga", 0.8333, 0.1667, 0.4494], ["N", 0.1667, 0.6667, 0.4368], ["N", 0.3333, 1.0, 0.4368], ["N", 0.1667, 0.1667, 0.4368], ["N", 0.3333, 0.5, 0.4368], ["N", 0.5, 0.8333, 0.4368], ["N", 0.5, 0.3333, 0.4368], ["N", 0.6667, 0.6667, 0.4368], ["N", 0.8333, 1.0, 0.4368], ["N", 0.6667, 0.1667, 0.4368], ["N", 0.8333, 0.5, 0.4368], ["N", 0.0, 0.8333, 0.4368], ["N", 1.0, 0.3333, 0.4368], ["Ga", 0.1667, 0.6667, 0.3984], ["Ga", 0.3333, 1.0, 0.3984], ["Ga", 0.1667, 0.1667, 0.3984], ["Ga", 0.3333, 0.5, 0.3984], ["Ga", 0.5, 0.8333, 0.3984], ["Ga", 0.5, 0.3333, 0.3984], ["Ga", 0.6667, 0.6667, 0.3984], ["Ga", 0.8333, 1.0, 0.3984], ["Ga", 0.6667, 0.1667, 0.3984], ["Ga", 0.8333, 0.5, 0.3984], ["Ga", 0.0, 0.8333, 0.3984], ["Ga", 1.0, 0.3333, 0.3984], ["N", 0.0, 0.5, 0.3858], ["N", 0.1667, 0.8333, 0.3858], ["N", 0.0, 0.0, 0.3858], ["N", 0.1667, 0.3333, 0.3858], ["N", 0.3333, 0.6667, 0.3858], ["N", 0.3333, 0.1667, 0.3858], ["N", 0.5, 0.5, 0.3858], ["N", 0.6667, 0.8333, 0.3858], ["N", 0.5, 0.0, 0.3858], ["N", 0.6667, 0.3333, 0.3858], ["N", 0.8333, 0.6667, 0.3858], ["N", 0.8333, 0.1667, 0.3858], ["Ga", 0.0, 0.5, 0.3473], ["Ga", 0.1667, 0.8333, 0.3473], ["Ga", 0.0, 0.0, 0.3473], ["Ga", 0.1667, 0.3333, 0.3473], ["Ga", 0.3333, 0.6667, 0.3473], ["Ga", 0.3333, 0.1667, 0.3473], ["Ga", 0.5, 0.5, 0.3473], ["Ga", 0.6667, 0.8333, 0.3473], ["Ga", 0.5, 0.0, 0.3473], ["Ga", 0.6667, 0.3333, 0.3473], ["Ga", 0.8333, 0.6667, 0.3473], ["Ga", 0.8333, 0.1667, 0.3473], ["N", 0.1667, 0.6667, 0.3347], ["N", 0.3333, 1.0, 0.3347], ["N", 0.1667, 0.1667, 0.3347], ["N", 0.3333, 0.5, 0.3347], ["N", 0.5, 0.8333, 0.3347], ["N", 0.5, 0.3333, 0.3347], ["N", 0.6667, 0.6667, 0.3347], ["N", 0.8333, 1.0, 0.3347], ["N", 0.6667, 0.1667, 0.3347], ["N", 0.8333, 0.5, 0.3347], ["N", 0.0, 0.8333, 0.3347], ["N", 1.0, 0.3333, 0.3347], ["H", 0.3333, 1.0, 0.3147], ["H", 0.1667, 0.1667, 0.3147], ["H", 0.3333, 0.5, 0.3147], ["H", 0.5, 0.8333, 0.3147], ["H", 0.6667, 0.6667, 0.3147], ["H", 0.6667, 0.1667, 0.3147], ["H", 0.8333, 0.5, 0.3147], ["H", 0.0, 0.8333, 0.3147], ["H", 1.0, 0.3333, 0.3147], ["Ga", 0.0032, 0.4982, 0.9986], ["Ga", 0.1625, 0.8279, 0.9985], ["Ga", 0.9938, 0.9985, 0.0016], ["Ga", 0.171, 0.3228, 0.9991], ["Ga", 0.3278, 0.6655, 0.9989], ["Ga", 0.3229, 0.1818, 0.9994], ["Ga", 0.5033, 0.504, 0.9982], ["Ga", 0.6678, 0.8365, 0.9993], ["Ga", 0.4975, 0.0025, 0.0059], ["Ga", 0.6673, 0.3405, 0.9986], ["Ga", 0.834, 0.6656, 0.9999], ["Ga", 0.836, 0.1696, 0.0025], ["N", 0.1679, 0.6692, 0.0136], ["N", 0.3293, 0.0065, 0.0096], ["N", 0.1566, 0.1576, 0.0163], ["N", 0.3342, 0.5004, 0.0107], ["N", 0.4981, 0.8336, 0.0118], ["N", 0.4986, 0.3355, 0.012], ["N", 0.6671, 0.6705, 0.0122], ["N", 0.8286, 0.9989, 0.0142], ["N", 0.6656, 0.1718, 0.0121], ["N", 0.8351, 0.4992, 0.0127], ["N", 0.9996, 0.8326, 0.0119], ["N", 0.0068, 0.3326, 0.0125], ["Ga", 0.1664, 0.6666, 0.0509], ["Ga", 0.3298, 0.0009, 0.0507], ["Ga", 0.165, 0.1659, 0.0527], ["Ga", 0.3334, 0.4998, 0.05], ["Ga", 0.4998, 0.8311, 0.0512], ["Ga", 0.5, 0.334, 0.0505], ["Ga", 0.6668, 0.667, 0.0505], ["Ga", 0.8331, 0.9994, 0.0517], ["Ga", 0.6682, 0.1697, 0.0515], ["Ga", 0.8344, 0.5003, 0.0506], ["Ga", 0.9998, 0.833, 0.0506], ["Ga", 0.0027, 0.3346, 0.0507], ["N", 0.0, 0.5, 0.0636], ["N", 0.1667, 0.8333, 0.0636], ["N", 0.0, 0.0, 0.0636], ["N", 0.1667, 0.3333, 0.0636], ["N", 0.3333, 0.6667, 0.0636], ["N", 0.3333, 0.1667, 0.0636], ["N", 0.5, 0.5, 0.0636], ["N", 0.6667, 0.8333, 0.0636], ["N", 0.5, 0.0, 0.0636], ["N", 0.6667, 0.3333, 0.0636], ["N", 0.8333, 0.6667, 0.0636], ["N", 0.8333, 0.1667, 0.0636], ["Ga", 0.0, 0.5, 0.1021], ["Ga", 0.1667, 0.8333, 0.1021], ["Ga", 0.0, 0.0, 0.1021], ["Ga", 0.1667, 0.3333, 0.1021], ["Ga", 0.3333, 0.6667, 0.1021], ["Ga", 0.3333, 0.1667, 0.1021], ["Ga", 0.5, 0.5, 0.1021], ["Ga", 0.6667, 0.8333, 0.1021], ["Ga", 0.5, 0.0, 0.1021], ["Ga", 0.6667, 0.3333, 0.1021], ["Ga", 0.8333, 0.6667, 0.1021], ["Ga", 0.8333, 0.1667, 0.1021], ["N", 0.1667, 0.6667, 0.1147], ["N", 0.3333, 1.0, 0.1147], ["N", 0.1667, 0.1667, 0.1147], ["N", 0.3333, 0.5, 0.1147], ["N", 0.5, 0.8333, 0.1147], ["N", 0.5, 0.3333, 0.1147], ["N", 0.6667, 0.6667, 0.1147], ["N", 0.8333, 1.0, 0.1147], ["N", 0.6667, 0.1667, 0.1147], ["N", 0.8333, 0.5, 0.1147], ["N", 0.0, 0.8333, 0.1147], ["N", 1.0, 0.3333, 0.1147], ["Ga", 0.1667, 0.6667, 0.1532], ["Ga", 0.3333, 1.0, 0.1532], ["Ga", 0.1667, 0.1667, 0.1532], ["Ga", 0.3333, 0.5, 0.1532], ["Ga", 0.5, 0.8333, 0.1532], ["Ga", 0.5, 0.3333, 0.1532], ["Ga", 0.6667, 0.6667, 0.1532], ["Ga", 0.8333, 1.0, 0.1532], ["Ga", 0.6667, 0.1667, 0.1532], ["Ga", 0.8333, 0.5, 0.1532], ["Ga", 0.0, 0.8333, 0.1532], ["Ga", 1.0, 0.3333, 0.1532], ["N", 0.0, 0.5, 0.1657], ["N", 0.1667, 0.8333, 0.1657], ["N", 0.0, 0.0, 0.1657], ["N", 0.1667, 0.3333, 0.1657], ["N", 0.3333, 0.6667, 0.1657], ["N", 0.3333, 0.1667, 0.1657], ["N", 0.5, 0.5, 0.1657], ["N", 0.6667, 0.8333, 0.1657], ["N", 0.5, 0.0, 0.1657], ["N", 0.6667, 0.3333, 0.1657], ["N", 0.8333, 0.6667, 0.1657], ["N", 0.8333, 0.1667, 0.1657], ["Ga", 0.0, 0.5, 0.2042], ["Ga", 0.1667, 0.8333, 0.2042], ["Ga", 0.0, 0.0, 0.2042], ["Ga", 0.1667, 0.3333, 0.2042], ["Ga", 0.3333, 0.6667, 0.2042], ["Ga", 0.3333, 0.1667, 0.2042], ["Ga", 0.5, 0.5, 0.2042], ["Ga", 0.6667, 0.8333, 0.2042], ["Ga", 0.5, 0.0, 0.2042], ["Ga", 0.6667, 0.3333, 0.2042], ["Ga", 0.8333, 0.6667, 0.2042], ["Ga", 0.8333, 0.1667, 0.2042], ["N", 0.1667, 0.6667, 0.2168], ["N", 0.3333, 1.0, 0.2168], ["N", 0.1667, 0.1667, 0.2168], ["N", 0.3333, 0.5, 0.2168], ["N", 0.5, 0.8333, 0.2168], ["N", 0.5, 0.3333, 0.2168], ["N", 0.6667, 0.6667, 0.2168], ["N", 0.8333, 1.0, 0.2168], ["N", 0.6667, 0.1667, 0.2168], ["N", 0.8333, 0.5, 0.2168], ["N", 0.0, 0.8333, 0.2168], ["N", 1.0, 0.3333, 0.2168], ["H", 0.3333, 1.0, 0.2368], ["H", 0.1667, 0.1667, 0.2368], ["H", 0.3333, 0.5, 0.2368], ["H", 0.5, 0.8333, 0.2368], ["H", 0.6667, 0.6667, 0.2368], ["H", 0.6667, 0.1667, 0.2368], ["H", 0.8333, 0.5, 0.2368], ["H", 0.0, 0.8333, 0.2368], ["H", 1.0, 0.3333, 0.2368], ["Si", 0.0061, 0.3119, 0.8717], ["O", 0.9393, 0.1393, 0.8762], ["O", 0.4988, 0.6464, 0.6999], ["Si", 0.4604, 0.516, 0.7718], ["Ba", 0.8979, 0.5493, 0.8394], ["Si", 0.9681, 0.4918, 0.7712], ["N", 0.3035, 0.7548, 0.7229], ["N", 0.0966, 0.9829, 0.7052], ["Ba", 0.2356, 0.5204, 0.6819], ["O", 0.6913, 0.8064, 0.5865], ["N", 0.5916, 0.3837, 0.8246], ["O", 0.5625, 0.1229, 0.8189], ["Ba", 0.5373, 0.4246, 0.7012], ["Ba", 0.3471, 0.4074, 0.9221], ["N", 0.1394, 0.6191, 0.7671], ["N", 0.9104, 0.3331, 0.7518], ["O", 0.0336, 0.5122, 0.5874], ["Si", 0.0257, 0.3131, 0.7309], ["Si", 0.2002, 0.5818, 0.895], ["N", 0.2511, 0.2561, 0.9699], ["O", 0.965, 0.4434, 0.8021], ["Si", 0.2828, 0.0925, 0.8966], ["O", 0.5512, 0.5919, 0.799], ["N", 0.6393, 0.2842, 0.7736], ["Ba", 0.8325, 0.4197, 0.6255], ["O", 0.7359, 0.7236, 0.678], ["O", 0.1737, 0.6428, 0.8679], ["Ba", 0.2763, 0.2579, 0.8424], ["Ba", 0.597, 0.9207, 0.6203], ["Ba", 0.4786, 0.4683, 0.6145], ["O", 0.1179, 0.109, 0.6566], ["O", 0.9766, 0.9581, 0.5868], ["O", 0.3203, 0.6873, 0.9627], ["Si", 0.6802, 0.5155, 0.951], ["N", 0.0342, 0.5021, 0.9633], ["O", 0.8356, 0.0584, 0.9235], ["Ba", 0.4797, 0.887, 0.9238], ["Ba", 0.0227, 0.1845, 0.6183], ["Ba", 0.4661, 0.9766, 0.6948], ["N", 0.8623, 0.5636, 0.7666], ["O", 0.8314, 0.1572, 0.9667], ["N", 0.9794, 0.0132, 0.9635], ["Ba", 0.6031, 0.198, 0.8696], ["Si", 0.5852, 0.728, 0.6742], ["Ba", 0.8724, 0.3429, 0.9282], ["N", 0.2766, 0.1228, 0.7499], ["N", 0.0943, 0.0995, 0.7915], ["N", 0.6445, 0.9655, 0.8832], ["O", 0.3773, 0.0172, 0.8995], ["Si", 0.9687, 0.0493, 0.7666], ["N", 0.2018, 0.3822, 0.5893], ["N", 0.5773, 0.5085, 0.7515], ["O", 0.9552, 0.6973, 0.6606], ["Si", 0.8063, 0.0068, 0.8915], ["Si", 0.5102, 0.1655, 0.6007], ["O", 0.8687, 0.334, 0.8703], ["O", 0.694, 0.5308, 0.9197], ["Ba", 0.0614, 0.817, 0.7792], ["O", 0.8466, 0.8819, 0.8901], ["O", 0.0741, 0.7986, 0.8277], ["O", 0.8215, 0.0286, 0.7774], ["O", 0.8386, 0.6776, 0.5868], ["Si", 0.836, 0.8155, 0.5987], ["Si", 0.2627, 0.6238, 0.7459], ["O", 0.1788, 0.4602, 0.7316], ["Ba", 0.8944, 0.0357, 0.6903], ["Si", 0.5524, 0.2505, 0.8039], ["Si", 0.8126, 0.6959, 0.6517], ["Ba", 0.4263, 0.9961, 0.764], ["O", 0.9232, 0.8974, 0.7527], ["O", 0.6905, 0.8804, 0.9634], ["O", 0.4524, 0.5129, 0.845], ["O", 0.6985, 0.538, 0.6416], ["O", 0.2663, 0.2352, 0.7004], ["O", 0.365, 0.6404, 0.902], ["Si", 0.2617, 0.1871, 0.7791], ["Si", 0.175, 0.5132, 0.6003], ["O", 0.6456, 0.0968, 0.7352], ["Si", 0.1627, 0.6547, 0.9527], ["O", 0.5685, 0.1644, 0.6296], ["O", 0.3868, 0.2557, 0.8886], ["O", 0.5393, 0.5143, 0.9624], ["O", 0.3274, 0.3605, 0.7824], ["Ba", 0.5989, 0.6785, 0.8817], ["N", 0.0456, 0.1683, 0.7392], ["N", 0.3967, 0.6236, 0.7636], ["O", 0.1562, 0.6611, 0.92], ["O", 0.4966, 0.0218, 0.5864], ["O", 0.3109, 0.0472, 0.6687], ["O", 0.642, 0.3148, 0.5871], ["O", 0.8184, 0.6516, 0.964], ["O", 0.9855, 0.2951, 0.6997], ["Ba", 0.2943, 0.8857, 0.8505], ["O", 0.82, 0.1444, 0.5901], ["O", 0.1401, 0.4917, 0.6315], ["O", 0.1767, 0.0152, 0.8718], ["N", 0.1881, 0.0793, 0.9242], ["O", 0.7289, 0.6603, 0.8395], ["O", 0.6293, 0.8937, 0.6733], ["Ba", 0.237, 0.5406, 0.8115], ["Si", 0.1418, 0.1178, 0.9513], ["Si", 0.2026, 0.0889, 0.6809], ["Ba", 0.1505, 0.9233, 0.6281], ["Ba", 0.9476, 0.9226, 0.8405], ["Si", 0.1692, 0.1232, 0.7265], ["O", 0.0816, 0.3327, 0.8433], ["Ba", 0.836, 0.1893, 0.8115], ["Si", 0.6943, 0.4523, 0.756], ["O", 0.6744, 0.3707, 0.9625], ["O", 0.3721, 0.1614, 0.7987], ["Si", 0.8328, 0.0215, 0.9541], ["O", 0.3134, 0.6645, 0.5899], ["O", 0.4962, 0.6511, 0.6479], ["O", 0.156, 0.7967, 0.9624], ["Ba", 0.9771, 0.7978, 0.9217], ["Ba", 0.65, 0.8027, 0.7452], ["N", 0.7076, 0.3782, 0.7262], ["Si", 0.5842, 0.5344, 0.8264], ["Ba", 0.0013, 0.7076, 0.7131], ["N", 0.1084, 0.4045, 0.8979], ["N", 0.8485, 0.8313, 0.631], ["Si", 0.7293, 0.2609, 0.7443], ["N", 0.3576, 0.1661, 0.5941]]}, "definitions": "The barrier for holes is the channel's valence edge less the insulator's, and that for electrons is the insulator's conduction edge less the channel's. By our own rule, the glass's valence edge passes over one filled level for every 20 anions, which in oxides usually puts it 0.2 to 0.7 eV under the highest, and with nitrogen can put it further. Its conduction edge passes over up to as many empty levels that are spread over fewer than ten atoms.", "run_times": ["r²SCAN and HSE06 on the channel's crystal (4 atoms): 11 s on 16 vCPUs (Intel Xeon).", "melt, quench and vibrations of the glass with PET-MAD, 6 runs (106 atoms): 1,385 to 3,229 s each on 4 vCPUs (AMD EPYC).", "r²SCAN relaxation of the glass in the DFT code, 6 runs (106 atoms): 130 to 795 s each on 16 vCPUs (AMD EPYC, Intel Xeon).", "levels of the glass in the DFT code, once with HSE06 and twice with dielectric-dependent PBE0, 6 runs (106 atoms): 310 to 384 s each on 16 vCPUs (Intel Xeon).", "melt and quench of the insulator on the channel with PET-MAD, 10 runs (291 atoms): 984 to 1,784 s each on 16 vCPUs (AMD EPYC, Intel Xeon).", "r²SCAN relaxation of the stack in the DFT code, 10 runs (381 atoms): 373 to 1,045 s each on 16 vCPUs (AMD EPYC, Intel Xeon)."]}